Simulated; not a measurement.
{"step": "SiH3N(CH3)2* → N(CH3)2* + SiH3*", "covered_by": "N(CH3)2*, 6 in the cell, or 3.8 a nm²", "face": "PtSi(011)", "about": "Part of a network of reactions for the thermal atomic layer deposition of PtSi on itself. The slab was cut from the crystal at rev-vdW-DF2's lattice (a = 5.657, b = 3.626, c = 5.967 Å), and is 8.2 Å thick, with its lowest 50% of atoms held and Si outermost. In rev-vdW-DF2 it had the lowest surface energy of 37 endings of 9 low-index faces that aren't polar, each in its smallest cell, at chemical potentials midway between those of the film's equilibria with its two neighbouring solids. In rev-vdW-DF2's tests of this slab with Cl, CO and an adatom, a finer k-mesh than the energies' moved an energy of adsorption by up to 0.02 eV (1.4%), and more held layers by 0.11 eV (9.7%), where the percentages are of those energies' mean size.", "method": "Plane-wave PAW DFT in our DFT code. rev-vdW-DF2 made the structures and vibrations, from starts that learned potentials proposed, and r²SCAN+rVV10, optB88-vdW and RPBE are single points on those structures. optB88-vdW is close kin to rev-vdW-DF2, so their agreement shows little. RPBE has no dispersion, so it binds large fragments too weakly, to the slab and to each other. A star marks what is adsorbed. Energies are electronic, with no zero-point energy unless they say so. PET-MAD ran with D3 dispersion. The slab is Pt48Si48, with its lowest 48 atoms held, in a cell of 1.58 nm² by 25 Å, with a dipole correction. Its k-mesh is 2×2 shifted for structures and 2×2 shifted for energies, which are extrapolated from a Gaussian smearing of 0.2 eV. Each energy had a search for lower electronic states. rev-vdW-DF2's also tested for a magnet, and the other methods have spin only where it found one. In a bond or a structure the slab's atoms are marked (s) and the layer's (l), and z is from the slab's highest atom under the layer alone. Atoms count as bonded within 1.22 times the sum of their covalent radii plus 0.1 Å, and hollows of different stacking aren't told apart. Wavenumbers are with the slab held still, so by the reduced mass the stretch of a bond to one of its atoms is too low, by up to about half where that atom is much the lighter. The layer is held still too, so the stretch of a heavy atom's bond to one of its light atoms can be several times too low. The layer's copies are spectators, and whatever the equation names is added to them. Every structure has that same count, which stay whole on the slab but are arranged anew, and its energy is taken against the layer alone, as its own search arranged it, which needn't be the lowest way. What is added can squeeze the spectators into the rest of a small cell, which can cost more than on a wide face at this coverage. Only a metal atom that is added, bare or in a complex, may bond to spectators, and not if one of its ligands is their like. Any other bond to one counts as another species, and so as another step. Whether such a layer would form, or last at a process's temperature, isn't tested here. Each reactant and product is at its lowest found, in a cell of its own with the whole layer. But SiH3N(CH3)2* was sought by landing the free molecule, so a lower form may lie behind a barrier. A path may pass through such a form, and the values still count from the given one.", "the_layer_alone_in_rev-vdW-DF2": {"copies_by_their_bonds": {"N to 1 Si": 6}}, "search": "The learned potential PET-MAD began 18 scans and 40 guesses with the bonds half made, tried tops in 80 further arrangements of the spectators, and refined the lowest. DFT tried 2 of its lowest paths, and a lower one may exist. Moves between sites, of the spectators too, are taken to be faster than the step.", "known_errors": ["Against 15 barriers of small molecules on Ru, Rh, Ir and NiAl, derived from measurements (three are those of functionals that match molecular beams, one of them RPBE), the mean absolute error was 0.41 eV (46% of the mean size) in rev-vdW-DF2, 0.50 (55%) in r²SCAN+rVV10, 0.35 (39%) in optB88-vdW and 0.16 (18%) in RPBE. On average rev-vdW-DF2 put the 7 from the gas 0.56 eV (77%) too low, the 5 splittings on the surface 0.29 eV (31%) too low and the 3 recombinations 0.28 eV (22%) too high. In rev-vdW-DF2, 29 differences between them of over 0.2 eV (0.87 on average) were 58% off, and 86% had the right sign. So rev-vdW-DF2 missed our pass mark (0.2 eV and 25%, with differences under 50% off and 85% right in sign). RPBE met it. Trends between faces are barely tested. No measured case had a halogen, a precursor or a large ligand, or was on Mo or a silicide.", "That check is of clean faces. Among spectators only two values were checked, water's binding among O on Ru and CO's barrier to burning among O on Rh (with 0.44 of a layer, against the measured 0.5), and the mean absolute error was 0.18 eV (20% of the mean size) in rev-vdW-DF2, 0.33 (37%) in r²SCAN+rVV10, 0.18 (21%) in optB88-vdW and 0.27 (30%) in RPBE. These are too few for a pass.", "A lower arrangement may exist. A fragment that is no step's reactant has seldom had such a start.", "Of 161 random states and tops on covered faces, a search twice as long from another seed found one lower by over 0.1 eV for 29 (18%), by 1.12 eV at most, and only a higher one for 25. It found one for 1 of the 2 that had none.", "In 14 random cases with no spin in the narrower cells, VASP's r²SCAN+rVV10 gave the saddles' heights over their two ends within 0.008 eV of this program's on average (1.0% of their mean size), and 0.04 eV at worst."], "outcome": "The top is a saddle that was converged on DFT's forces, with a negative curvature along its mode. DFT relaxations from its two sides gave the structures before and after it. Those could stop at 0.05 eV/Å, so either may be a shelf and no true minimum.", "top_above_the_reactants_eV": {"covered": {"rev-vdW-DF2": 0.49, "r²SCAN+rVV10": 0.5, "optB88-vdW": 0.51, "RPBE": 0.32, "range": "0.19 eV, 42% of their mean size (0.02 eV without RPBE)"}, "clean": {"rev-vdW-DF2": 0.46, "r²SCAN+rVV10": 0.49, "optB88-vdW": 0.52, "RPBE": 0.53}}, "top_above_the_free_molecule_eV": {"covered": {"rev-vdW-DF2": 0.08, "r²SCAN+rVV10": -0.26, "optB88-vdW": 0.0, "RPBE": 2.05, "range": "2.31 eV, 387% of their mean size (0.34 eV without RPBE)", "signs": "differ"}, "clean": {"rev-vdW-DF2": -0.93, "r²SCAN+rVV10": -1.14, "optB88-vdW": -0.91, "RPBE": 0.22}}, "rise_of_the_top_from_the_clean_face_eV": {"rev-vdW-DF2": 1.01, "r²SCAN+rVV10": 0.88, "optB88-vdW": 0.91, "RPBE": 1.83, "range": "0.95 eV, 82% of their mean size (0.13 eV without RPBE)", "signs": "agree"}, "rates": {"about": "By transition-state theory, at kT/h over the highest in free energy of the top and the two sides, with no tunnelling, diffusion or count of equivalent paths. Where two fragments meet, a constant is per site, and is to be multiplied by both coverages. The adsorbate's atoms vibrate harmonically on a rigid slab, with imaginary modes and those under 50 cm⁻¹ raised to that, which understates the entropy of what is loosely bound. They leave out the layer's own vibrations and the entropy of its arrangements. The products apart have no energy here, so no rise to them is counted.", "°C": [200, 300, 400], "forward": {"rev-vdW-DF2_zero_point_change_to_the_top_eV": -0.06, "rev-vdW-DF2_prefactor_over_the_top_at_300_°C_per_s": "4.5e+12", "log10_rate_constant_per_s": {"rev-vdW-DF2": [8.0, 8.9, 9.5], "r²SCAN+rVV10": [7.9, 8.8, 9.4], "optB88-vdW": [7.8, 8.7, 9.3], "RPBE": [9.8, 10.3, 10.7], "range": [2.0, 1.6, 1.4], "range_without_RPBE": [0.2, 0.2, 0.2]}}, "from_the_gas": {"about": "Of an ideal gas that is trapped at every collision, and then either leaves or takes this step, on 15 sites a nm². It assumes a free way to where the path begins, which may be a ready hole in the layer, so the real chance may be orders of magnitude lower.", "collisions_per_site_and_s_at_10_Pa": [9300.0, 8500.0, 7800.0], "log10_chance_per_collision_if_the_way_in_is_free": {"rev-vdW-DF2": [-7.8, -7.5, -7.2], "r²SCAN+rVV10": [-4.2, -4.4, -4.6], "optB88-vdW": [-7.0, -6.8, -6.6], "RPBE": [-28.7, -24.7, -21.9], "range": [24.5, 20.3, 17.3], "range_without_RPBE": [3.6, 3.1, 2.6]}}}, "in_rev-vdW-DF2": {"apart": {"SiH3N(CH3)2*": "N to 1 Si"}, "along_the_path": {"before": {"eV_against_the_top_on_the_structures_mesh": -0.26, "parting_N5–Si10_Å": 1.84, "bonded": "N to 1 Si"}, "top": {"eV_against_the_top_on_the_structures_mesh": 0.0, "parting_N5–Si10_Å": 2.04, "bonded": "N to 1 Si; Si to 1 Si"}, "after": {"eV_against_the_top_on_the_structures_mesh": -1.36, "parting_N5–Si10_Å": 3.74, "bonded": "N to 1 Si; Si to 1 Si"}}, "at_the_top": {"bonds_to_the_slab_Å": {"N5–Si(s)": [1.92], "Si10–Si(s)": [2.68]}, "own_bonds_Å": {"C1–N5": 1.49, "N5–C6": 1.49, "N5–Si10": 2.04, "Si10–H11": 1.52, "Si10–H12": 1.51, "Si10–H13": 1.5}, "bader_charge_e": -0.3, "bader_charges_e": {"C1": 0.24, "N5": -1.44, "C6": 0.24, "Si10": 2.38}, "work_function_eV": {"the_layer_alone": 3.67, "with_it": 3.65}, "wavenumbers_cm-1": "189i 84 132 149 202 206 250 276 286 317 343 442 493 508 663 760 873 976 989 1072 1088 1104 1163 1200 1380 1405 1424 1430 1443 1451 1938 2036 2109 2915 2952 2989 3024 3026 3104", "to_the_nearest_spectators_Å": ["H9–H(l) 1.94", "H8–N(l) 2.29", "H12–H(l) 2.29"], "structure_Å": "C1 0.00 0.00 2.10; H2 0.32 1.04 1.91; H3 -0.87 -0.21 1.47; H4 -0.25 -0.12 3.17; N5 1.11 -0.93 1.74; C6 2.30 -0.52 2.54; H7 2.03 -0.46 3.61; H8 2.65 0.46 2.19; H9 3.10 -1.26 2.41; Si10 0.63 -2.77 2.47; H11 0.58 -2.03 3.80; H12 -0.70 -3.47 2.64; H13 1.86 -3.61 2.66; Si(s) 1.50 -0.65 -0.11; Si(s) 0.38 -3.80 0.01; H(l) 4.72 -1.89 1.54; N(l) 4.21 2.07 1.74; H(l) -2.71 -4.52 2.88"}}, "notes": ["The two faces' tops are bound in unlike ways, so their difference includes a change of path.", "In RPBE the reactant lies above the free molecule at this structure, so barriers and rates from that state mean little there."], "doubts": ["The barrier to getting through the layer from the gas has no estimate here, and may be what limits this step."], "run_times": ["a search for a fragment's layers with the learned potential PET-MAD (204 atoms): 10,237 s on 16 vCPUs (AMD EPYC).", "anneals by molecular dynamics, and relaxations with a learned potential, and not DFT (150 atoms): 107 s on one shared H100.", "relaxations with a learned potential, and not DFT (150 atoms): 2 s on one shared H100.", "rev-vdW-DF2 relaxation of a slab in our DFT code, 4 runs (150 atoms): 152 to 258 s each on 16 vCPUs (AMD EPYC).", "rev-vdW-DF2 single point on a slab in our DFT code, with a search for lower electronic states, 3 runs (150 to 163 atoms): 56 to 437 s each on 16 vCPUs (AMD EPYC, Intel Xeon).", "a search for a fragment's poses with the learned potential PET-MAD (109 atoms): 1,189 s on 16 vCPUs (Intel Xeon).", "a search for a step's saddles with the learned potential PET-MAD, 2 runs (109 to 163 atoms): 1,421 to 3,082 s each on 16 vCPUs (AMD EPYC, Intel Xeon).", "a search for a fragment's poses among spectators with the learned potential PET-MAD (163 atoms): 644 s on 16 vCPUs (AMD EPYC).", "rev-vdW-DF2 search for a saddle and its ends in our DFT code, with the learned potential PET-MAD choosing the steps (163 atoms): 1,262 s on 16 vCPUs (AMD EPYC).", "r²SCAN+rVV10 single point on a slab in our DFT code, with a search for lower electronic states, 2 runs (150 to 163 atoms): 172 to 190 s each on 16 vCPUs (AMD EPYC).", "optB88-vdW single point on a slab in our DFT code, with a search for lower electronic states, 2 runs (150 to 163 atoms): 57 to 62 s each on 16 vCPUs (AMD EPYC).", "RPBE single point on a slab in our DFT code, with a search for lower electronic states, 2 runs (150 to 163 atoms): 43 to 51 s each on 16 vCPUs (AMD EPYC).", "rev-vdW-DF2 force constants of an adsorbate by finite differences in our DFT code, 3 runs (163 atoms): 439 to 1,019 s each on 16 vCPUs (AMD EPYC)."]}